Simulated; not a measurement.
{"formula": "CuSnSbO6", "space_group": "P4_2nm", "property": "band gap", "method": {"name": "HSE06, without phonons or spin–orbit coupling, but for the values that name the coupling", "program": "dft", "known_error": "In our tests on nine magnetic oxides of copper, HSE06's gap was always wider than the measured one, by 1.4 eV on average."}, "notes": ["Whether the gap is direct is judged in the zone of the magnetic cell, which is twice as large as the crystal's primitive cell and folds its bands.", "That is with the moments along c, and is only an estimate, since a magnet's band edges may be other states in the two methods.", "The remaining notes are on the crystal's structure and ground state.", "r²SCAN can choose the wrong magnetic order, or give one to a crystal that really has none."], "structure": {"cell": {"a": 4.648, "c": 9.3}, "sites": [["Cu", "2a", 0, 0, 0], ["Sn", "2a", 0, 0, 0.3324], ["Sb", "2a", 0, 0, 0.6663], ["O", "4c", 0.1881, 0.1881, 0.8325], ["O", "4c", 0.1974, 0.1974, 0.5044], ["O", "4c", 0.1969, 0.1969, 0.1627]], "relaxed_in": "r²SCAN", "starting_structure": "a calculated one from the Alexandria database"}, "values": {"band_gap_eV": 2.26, "gap_type": "indirect", "least_direct_gap_eV": 2.4, "band_gap_with_spin_orbit_eV": 2.26}, "ground_state": {"method": "r²SCAN", "program": "dft", "energy_above_hull_meV_per_atom": 28, "band_gap_eV": 0.96, "band_gap_with_spin_orbit_eV": 0.96, "magnetic_order": "antiferromagnetic"}, "notes_on_the_results": {"notes": ["Spin–orbit coupling doesn't change the gap in r²SCAN on this structure, and so is taken not to change HSE06's."]}, "run_times": {"this_property": ["HSE06 single point with band energies (36 atoms, 45 k-points, bands at 4 k-points, spin-polarised): 19 min on 32 vCPUs (AMD EPYC)."]}}